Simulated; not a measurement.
{"formula": "FeInF6", "space_group": "P-31c", "property": "relaxed structure and formation energy", "method": {"name": "r²SCAN+U (U = 2.5 eV on Fe)", "program": "dft", "known_error": "On oxides and halides with a U in our tests, it missed measured formation enthalpies by 0.03 eV per atom and volumes by 1% on average. Its competing phases and elements may have used any of our builds. Put on one zero, their energies agreed within 0.13 meV per atom in nine of ten, but about one magnetic run in fifty ended in another state."}, "notes": ["A learned potential took the relaxation's first steps, and DFT finished it. No distortion of lower symmetry was looked for, except any that an order of spins or orbitals brings, so the crystal may be unstable against one.", "The hull is built from a list of measured and predicted phases of these elements, in the same method. Most of those were relaxed by a learned potential and then loosely by DFT, which in a few left the potential's cell as it was.", "The energies of the metals with a U, and of O₂, F₂ and Cl₂, each have a shift that is fitted to measured formation enthalpies.", "In our tests on fluorides of Cr and Co, the method favoured the metal's higher valence by about 0.2 eV per metal atom, which bears on the energy above the hull.", "The formation energy is relative to Fe's fitted energy, tetragonal In and F₂'s fitted energy.", "In our tests on five chlorides and bromides, the gap in r²SCAN with a U was up to 1.5 eV too narrow. We have tested no fluoride, whose gap may be several eV too narrow.", "r²SCAN+U can choose the wrong magnetic order, or give one to a crystal that really has none."], "values": {"formation_energy_eV_per_atom": -2.716, "energy_above_hull_meV_per_atom": 13, "band_gap_eV": 4.08, "gap_is_direct": false, "least_direct_gap_eV": 4.1, "density_g_per_cm3": 4.51, "volume_Å3_per_atom": 13.11, "magnetic_order": "antiferromagnetic", "kind_of_order_is_decided_in_this_method": true, "net_moment_μB_per_formula_unit": 0.0, "dimensions_of_bonding": 3, "is_polar": false, "nearest_neighbours_Å": {"Fe–F": 1.94, "In–F": 2.08}, "neighbours": {"Fe": "6 F at 1.94 Å [FeF₆ octahedron, angles 88 to 95°]", "In": "6 F at 2.08 Å [InF₆ octahedron]", "F": "1 Fe at 1.94 Å and 1 In at 2.08 Å (Fe–F–In 138°)"}, "shortest_distances_of_other_pairs_Å": {"Fe–In": 3.76}, "lowest_mixture_of_other_formulas": [{"formula": "FeF3", "space_group": "R-3c", "share_of_atoms": 0.5, "formation_energy_eV_per_atom": -2.638, "structure_is_from": "the Materials Project"}, {"formula": "InF3", "space_group": "R-3c", "share_of_atoms": 0.5, "formation_energy_eV_per_atom": -2.82, "structure_is_from": "the Materials Project"}], "energy_above_that_mixture_meV_per_atom": 13}, "structure": {"cell": {"a": 5.055, "c": 9.48}, "sites": [["Fe", "2c", "1/3", "2/3", 0.25], ["In", "2b", 0, 0, 0], ["F", "12i", 0.0331, 0.3484, 0.1292]], "relaxed_in": "r²SCAN+U (U = 2.5 eV on Fe)", "before_relaxation": {"source": "a calculated one from the Alexandria database", "space_group": "P-31c", "cell": {"a": 5.163, "c": 9.551}, "sites": [["Fe", "2c", "1/3", "2/3", 0.25], ["In", "2b", 0, 0, 0], ["F", "12i", 0.0395, 0.3501, 0.129]]}}, "notes_on_the_results": {"notes": ["Through its 6 F, Fe shares corners with 6 In. Through its 6 F, In shares corners with 6 Fe.", "Another structure of this formula, one from Alexandria in space group R-3, lies 5 meV per atom below the crystal, which counts as a tie, and its volume is about 8% larger.", "Occupations of the d shells' natural orbitals, out of 1 for each spin, with U = 2.5 eV on Fe: Fe, majority 0.99 × 5 and minority 0.19 × 2, 0.08 × 3.", "The band gap is indirect, from a point near k = (0, 0, 0.13) to a point near k = (0.33, 0.33, 0.49). The least direct gap lies at a point near k = (0.34, 0.32, 0.04). Here k is in the reciprocal axes of the conventional cell."]}, "run_times": {"relaxation_and_ground_state": ["The learned potential PET-OMat, first guess at the structure, which DFT may not use (16 atoms): 7 s on 4 vCPUs (AMD EPYC).", "r²SCAN+U single point, 6 runs (16 atoms): from 5 s (48 k-points, light settings) to 13 s (48 k-points, spin-polarised, light settings) on 4 vCPUs (AMD EPYC), summing to 57 s.", "r²SCAN+U single point, 4 runs (spin-polarised): from 8 s (32 atoms, 24 k-points, light settings) to 11 s (16 atoms, 256 k-points) on 16 vCPUs (AMD EPYC), summing to 37 s.", "r²SCAN+U relaxation (16 atoms, 48 k-points, spin-polarised, 6 steps): 9 s on 16 vCPUs (AMD EPYC).", "r²SCAN+U single point, 2 runs (spin-polarised): 14 s (32 atoms, 48 k-points, light settings) and 15 s (16 atoms, 256 k-points) on 16 vCPUs (AMD EPYC).", "r²SCAN+U single point (16 atoms, 96 k-points, spin-polarised, light settings): 15 s on 4 vCPUs (AMD EPYC).", "r²SCAN+U single point with band energies, 3 runs (16 atoms, 256 k-points, spin-polarised): from 14 s (bands at 21 k-points) to 23 s (bands at 30 k-points) on 16 vCPUs, summing to 57 s.", "Together these used 40 vCPU-minutes."]}}